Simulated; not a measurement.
{"formula": "Sr2CuF8", "space_group": "C2/m", "property": "orbital make-up of the electronic states", "method": {"name": "r²SCAN, with Löwdin's projections of the states", "program": "our DFT code", "known_error": "In our tests on 61 crystals, our DFT code and VASP agreed within 0.05 eV on a centre and 1 point on a share nine times in ten, but another choice of orbitals often changes a share by 10 to 60% of itself, and typically moves a centre by 0.1 eV, or by 0.3 for an early metal's d and 0.7 for a metal's p."}, "notes": ["Our DFT code projects the states on free atoms' orbitals, made orthogonal by Löwdin's method, and our own script averages over energy, so counts and shares are approximate.", "A shell's centre is the mean energy of the middle 80% of its filled states, over all its element's atoms, and its marks are the means around their 10% and 90% points. Its count includes its share of the bonds, so a formally empty shell has one too.", "What a shell has below the lowest energy that is counted, as in the 2s bands of N, O and F, is left out, so its count can be short.", "Energies are from the Fermi level, and states are counted down to −12 eV. A shell may have gaps between its marks, so its centre is a mean and needn't be a level. Weight in a distant band can pull a mark far out, and the centre too.", "Densities of states are of both spins, and are converged to about 5%, except beside narrow peaks and in dips. Those at the Fermi level are averaged over about 0.1 eV, so beside a steep edge they take in its tail.", "The rest of the states lies in shells that aren't named, such as most elements' outer s, or in no orbital, as between the atoms. Most metals' empty p shells aren't projected on, so their neighbours' counts and shares take in part of that weight.", "The empty d shell of Sr is projected on for the shares, and not for the counts.", "The d shell of Sr is wide enough to take in part of the neighbours' states, so its weight at the Fermi level can be too high.", "The remaining notes are on the crystal's structure and ground state.", "Without a U, r²SCAN can turn an insulating oxide or halide with moments into a metal.", "r²SCAN can give a metal moments that are too large, or that the real one lacks, and can choose the wrong order."], "caution": "The crystal's structure or ground state is in some doubt; see the notes after the results.", "values": {"filled_shells": {"Cu 3d": {"electrons_per_atom": 8.7, "centre_eV": -3.34, "lower_mark_eV": -5.5, "upper_mark_eV": -1.1}, "F 2p": {"electrons_per_atom": 5.6, "centre_eV": -2.12, "lower_mark_eV": -4.6, "upper_mark_eV": -0.9}}, "states_at_the_fermi_level_per_eV_per_atom": 0.1, "mean_states_per_eV_per_atom_in_ranges_from_the_fermi_level": {"−1.5 to 0 eV": 1.21, "−0.3 to 0 eV": 0.082, "0 to 0.3 eV": 0.15, "0 to 1.5 eV": 0.15}, "shares_at_the_fermi_level_percent": {"F 2p": 62, "Cu 3d": 36, "the rest": 2}, "states_at_the_fermi_level_per_eV_per_atom_of_its_element": {"Sr 4d": 0.002, "Cu 3d": 0.4, "F 2p": 0.088}}, "structure": {"cell": {"a": 13.956, "b": 4.323, "c": 9.891, "beta": 110.67}, "sites": [["Sr", "4i", 0.1605, 0, 0.0772], ["Sr", "4i", 0.1737, 0, 0.5925], ["Cu", "4i", 0.4932, 0, 0.7538], ["F", "4i", 0.0005, 0, 0.4022], ["F", "4i", 0.0059, 0, 0.1657], ["F", "4i", 0.2294, 0, 0.3622], ["F", "4i", 0.2291, 0, 0.874], ["F", "4i", 0.3849, 0, 0.8084], ["F", "4i", 0.3984, 0, 0.3007], ["F", "4i", 0.3998, 0, 0.5771], ["F", "4i", 0.4169, 0, 0.0676]], "relaxed_in": "r²SCAN", "starting_structure": "a calculated one from the Alexandria database"}, "ground_state": {"method": "r²SCAN", "program": "our DFT code", "energy_above_hull_meV_per_atom": 70, "magnetic_order": "ferromagnetic", "kind_of_order_is_decided_in_this_method": false}, "notes_on_the_results": {"notes": ["Within 1.5 eV of the Fermi level the density of states, per eV and atom and averaged over about 0.1 eV, is highest (2.41) at −1.15 eV. It stays above half of that from −1.83 to −0.78 eV, which reaches beyond those 1.5 eV. Within 1.5 eV of the Fermi level it is lowest (0.000) at the upper end of that range.", "The remaining notes are on the crystal's structure and ground state.", "The crystal's relaxation began in space group Immm with 11 atoms in the primitive cell, and didn't keep that symmetry.", "The magnetic order is undecided, since the lowest states are too close to rank with confidence.", "The ground state's Fermi level lies about 0.3 eV below a gap of about 0.5 eV, with 1 hole between them for every 22 atoms."]}, "run_times": {"this_property": ["Our DFT code, r²SCAN single point with density of states, 2 runs (44 atoms, 9×9×9 k-mesh, 16×16×16 k-mesh for the density of states, spin-polarised): 23 to 24 min each on 32 vCPUs (AMD EPYC).", "Of these, the runs added for the analysis of the shells (methods run: r²SCAN) used 13 vCPU-hours.", "Of these, the runs added for the analysis of the Fermi level (methods run: r²SCAN) used 12 vCPU-hours.", "A calculation may also rest on runs that weren't added for it."]}}